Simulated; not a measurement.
{"formula": "ZnInGaO4", "space_group": "R3m", "property": "point defect", "of": {"defect": "Gd on Ga's site"}, "method": {"name": "HSE06 supercell at one k-point, with the atoms relaxed from where r²SCAN left them after a search in PBEsol, and corrected for its size, with the 4f electrons of Gd held in the core, as many as Gd³⁺ has", "program": "VASP 6.6.1, with our DFT code for the band gap and the permittivities, and pydefect 0.10.1 for the correction", "known_error": "This sort of defect wasn't checked systematically, but donors' levels deeper than 0.1 eV were 0.3 eV from measured ones on average, and anion vacancies' 0.5 eV; any level at which the 4f shell of Gd gains or loses an electron is missing, and so is any charge that needs one; those tests had no relaxation in the hybrid. This method failed a later check on impurities of many sorts, though it would have passed without the cases in Ge. It missed 11 of 52 measured levels, and we allowed at most a fifth. With each missed one put at a band edge, it was off by 17% of the gap on average, and a guess of mid-gap by 24%. That leaves out 54 more, which it hadn't settled or hadn't been run for. Of the 33 in hosts other than Ge it missed 2, and was off by 9%, against that guess's 24%."}, "notes": ["Charges from +2 to −2 were calculated, in a supercell of 63 atoms whose images lie 9.9 Å apart. There, at one mean-value k-point, away from Γ, VASP relaxed 21 defect structures with PBEsol, and then, with r²SCAN, the best at each charge that the defect held. A relaxation stops, often at its first step in the second functional, once it is predicted to gain under 4 meV more in the first or 8 meV in the second, and that gain is counted. One that runs out of steps may have up to 50 meV left. The size correction (after Kumagai and Oba) uses a static permittivity of 9.4 to 13.0 by axis.", "An electron that might trap itself beside it wasn't sought.", "The remaining notes are on the crystal's structure and ground state.", "The gap of an oxide of Zn, Cd, In or tetravalent Sn in r²SCAN is often half the real one."], "caution": "Some of these results are doubtful; see the notes after them.", "structure": {"cell": {"a": 3.311, "c": 25.764}, "sites": [["Zn", "3a", 0, 0, 0], ["In", "3a", 0, 0, 0.2157], ["Ga", "3a", 0, 0, 0.4316], ["O", "3a", 0, 0, 0.0977], ["O", "3a", 0, 0, 0.3553], ["O", "3a", 0, 0, 0.5074], ["O", "3a", 0, 0, 0.9235]], "relaxed_in": "r²SCAN", "starting_structure": "a calculated one from the Materials Project"}, "values": {"stable_charges": null, "transition_levels": null}, "ground_state": {"method": "r²SCAN", "program": "our DFT code", "energy_above_hull_meV_per_atom": 22, "magnetic_order": "none"}, "notes_on_the_results": {"notes": ["VASP then relaxed the perfect cell and three of the defect's structures in HSE06, on the same lattice. The perfect cell's atoms moved by up to 0.02 Å, which gained 0.02 eV, and the defect's structures were given the same moves beforehand. The valence-band top is the perfect cell's highest level, moved by r²SCAN's step from its k-point to the true top. The gap of 3.03 eV is HSE06's by our DFT code on r²SCAN's structure, plus the 0.02 eV by which relaxing widened it at the cell's k-point.", "With r²SCAN, VASP also ran the states that are stable or nearly so in a larger supercell, of 175 atoms whose images lie 12.8 Å apart, but at a charge of +1, a carrier that was held in the first cell didn't stay localised there. So they all keep the first cell's energies, of which that state's is less sure than usual.", "Its levels in HSE06 aren't settled, since the study in r²SCAN, with self-interaction taken out, traps a hole on it, and the hybrid binds it less than that study does, and by under 0.6 eV if at all, starting from a structure from that study.", "Counting from the valence-band top, the study from r²SCAN's energies, in HSE06's gap of 3.01 eV on r²SCAN's structure, has (+1/0) at 0.34 eV. That study's energy at a charge of +1 isn't plain r²SCAN's, whose self-interaction tends to spread a carrier. The trapped hole's energy is taken from its orbital, as calculated in the same structure without that carrier. Not all of that study's levels are settled.", "These further numbers aren't settled. By HSE06's own states, at +2, +1 and 0, (+1/0) lies 0.03 eV inside the valence band, and the charge is 0 throughout the gap. The energy of so spread a hole depends on the cell. At its one k-point, the perfect crystal's highest filled level lies 0.14 eV below the valence-band top, and the hole gains up to 0.18 eV by exchange with itself.", "The functionals r²SCAN and DD-RSH-CAM disagree on whether this defect can turn positive (a donor level): in r²SCAN it is stable at a charge of 0; in DD-RSH-CAM at +2, +1 and 0. A level counts here however deep it is, and needn't dope the crystal. In r²SCAN a state at a disputed charge isn't counted, so that difference may not be real. Further charges may be stable in r²SCAN. The defect has no settled list of charges in HSE06. No level has a value in two of them. These results aren't independent: each hybrid starts from r²SCAN's structures and spins and tries no other charge, and r²SCAN takes HSE06's band edges.", "Across a series of dopants on Ga's site in this crystal, r²SCAN and HSE06 agree on the trend of the levels that both give as values. Among 9 dopants, 36 pairs of those levels have the same charges and lie at least 5% of the gap apart in some functional, and both put 36 of these pairs in the same order. That leaves out any level that one of them doesn't settle, on which they may agree less. On whether a dopant can turn positive, negative, both or neither anywhere in the gap, they agree for 14 of the 14 whose stable charges both give. DD-RSH-CAM has too few of those levels to be compared."]}, "run_times": {"this_property": ["Our DFT code, r²SCAN single point (7 atoms, 121 k-points): 4 s on 4 vCPUs (AMD EPYC).", "Our DFT code, HSE06 single point with band energies (7 atoms, 121 k-points, bands at 3 k-points): 31 s on 16 vCPUs (AMD EPYC).", "Our DFT code, r²SCAN single point with band energies (7 atoms, 432 k-points, bands at 4 k-points): 5 s on 4 vCPUs (AMD EPYC).", "Our DFT code, r²SCAN DFPT Γ-point phonons, permittivity and Born charges with their ground state (7 atoms, 256 k-points, further k-points of its own for the field's response): 15 s on 16 vCPUs (AMD EPYC).", "pydefect, finite-size charge corrections, 28 runs: 2 to 20 s each on 4 vCPUs (AMD EPYC), summing to 1.8 min.", "Its runs, timed or not, include those on the perfect crystal, and the semilocal search for the defect's structures."]}}